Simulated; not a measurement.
{"formula": "Zr2FeSi2", "space_group": "C2/m", "property": "relaxed structure and formation energy", "method": {"name": "r²SCAN", "program": "dft", "known_error": "On magnetic metals in our tests, it missed measured formation enthalpies by 0.08 eV per atom and volumes by 2% on average. Its competing phases and elements may have used any of our builds. Put on one zero, their energies agreed within 0.13 meV per atom in nine of ten, but about one magnetic run in fifty ended in another state."}, "notes": ["A learned potential took the relaxation's first steps, and DFT finished it. No distortion of lower symmetry was looked for, except any that an order of spins or orbitals brings, so the crystal may be unstable against one.", "The hull is built from a list of measured and predicted phases of these elements, in the same method. Most of those were relaxed by a learned potential and then loosely by DFT, which in a few left the potential's cell as it was.", "In our tests the cohesive energies of 22 transition metals missed by 0.4 eV per atom on average, and a compound carries its elements' errors in proportion.", "The states at the Fermi level are averaged over about 0.1 eV.", "A label such as Zr1 counts that element's sites, in the structure's order.", "The formation energy is relative to ω-Zr (lower in r²SCAN than its usual form), ferromagnetic bcc Fe and diamond Si.", "Our list of phases has no other structure of this formula, so none was compared.", "r²SCAN puts the magnetic metals Cr, Fe and Co too low in energy beside many of their compounds, so one that has been made can seem unstable, most of all where that element is among its competing phases. In our tests, the formation energies of CoSb, Co₂P, Zr₂Co, HfCo₂, FeGe, FeSi and Cr₃Si lay about 0.1 to 0.2 eV per atom above measured ones, but those of Pt's alloys with Cr or Fe (CrPt₃, FePt, FePt₃ and Fe₃Pt) lay about as far below.", "r²SCAN can give a metal moments that are too large, or that the real one lacks, and can choose the wrong order."], "caution": "Some of these results are doubtful; see the notes after them.", "values": {"formation_energy_eV_per_atom": -0.803, "energy_above_hull_meV_per_atom": 12, "cohesive_energy_eV_per_atom": 5.88, "band_gap_eV": 0.0, "states_at_fermi_level_per_eV_per_atom": 0.45, "unenhanced_sommerfeld_coefficient_mJ_per_K2_per_mol_of_atoms": 1.06, "density_g_per_cm3": 6.0, "volume_Å3_per_atom": 16.31, "magnetic_order": "antiferromagnetic", "kind_of_order_is_decided_in_this_method": true, "net_moment_μB_per_formula_unit": 0.0, "dimensions_of_bonding": 3, "is_polar": false, "nearest_neighbours_Å": {"Fe–Si": 2.29, "Zr–Si": 2.72}, "neighbours": {"Zr1": "7 Si at 2.72 to 3.16 Å, 4 Fe (2 at 2.79, 1 at 2.92 and 1 at 3.03 Å) and 5 Zr at 3.36 to 3.59 Å", "Zr2": "6 Si (1 at 2.76, 2 at 2.79 and 3 at 2.87 Å), 2 Fe at 3.12 Å and 7 Zr at 3.30 to 3.59 Å", "Fe": "4 Si (2 at 2.29, 1 at 2.37 and 1 at 2.40 Å), 6 Zr at 2.79 to 3.12 Å and 2 Fe at 2.99 Å", "Si1": "3 Fe (2 at 2.29 and 1 at 2.37 Å), 1 Si at 2.53 Å and 5 Zr (1 at 2.76, 2 at 2.86 and 2 at 2.88 Å)", "Si2": "1 Fe at 2.40 Å, 1 Si at 2.44 Å and 7 Zr (2 at 2.72, 2 at 2.79 and 3 at 2.87 Å)"}, "lowest_mixture_of_other_formulas": [{"formula": "ZrFeSi", "space_group": "Pnma", "share_of_atoms": 0.6, "formation_energy_eV_per_atom": -0.705, "structure_is_from": "the Materials Project"}, {"formula": "ZrSi", "space_group": "Cmcm", "share_of_atoms": 0.4, "formation_energy_eV_per_atom": -0.98, "structure_is_from": "the Materials Project"}], "energy_above_that_mixture_meV_per_atom": 12}, "structure": {"cell": {"a": 9.936, "b": 3.902, "c": 9.57, "beta": 118.5}, "sites": [["Zr", "4i", -0.0014, 0, 0.1746], ["Zr", "4i", 0.189, 0, 0.6013], ["Fe", "4i", 0.2808, 0, 0.1305], ["Si", "4i", 0.3553, 0, 0.9294], ["Si", "4i", 0.4864, 0, 0.6201]], "relaxed_in": "r²SCAN", "before_relaxation": {"source": "a calculated one, made by putting other elements into a structure from the Materials Project or the Crystallography Open Database and relaxing it with the learned potential PET-OMat", "space_group": "C2/m", "cell": {"a": 9.884, "b": 3.918, "c": 9.488, "beta": 118.63}, "sites": [["Zr", "4i", 0.0003, 0, 0.1741], ["Zr", "4i", 0.1869, 0, 0.6009], ["Fe", "4i", 0.2746, 0, 0.122], ["Si", "4i", 0.3537, 0, 0.9289], ["Si", "4i", 0.4902, 0, 0.6253]]}}, "notes_on_the_results": {"notes": ["The relaxed crystal is itself among the listed phases, one built by analogy with a form of Zr₂CoSi₂.", "In its magnetic order, a distortion shifts atoms by up to 0.03 Å, which is averaged out in the structure that is given."]}, "run_times": {"relaxation_and_ground_state": ["The learned potential PET-OMat, first guess at the structure, which DFT may not use (10 atoms): 8 s on 4 vCPUs (AMD EPYC).", "r²SCAN single point, 5 runs (10 atoms): from 15 s (240 k-points, light settings) to 23 s (72 k-points, spin-polarised) on 4 vCPUs (AMD EPYC), summing to 85 s.", "r²SCAN single point, 35 runs: from 8 s (10 atoms, 200 k-points, spin-polarised, light settings) to 99 s (40 atoms, 200 k-points, spin-polarised) on 16 vCPUs (AMD EPYC), summing to 14 min.", "r²SCAN relaxation, 9 runs (spin-polarised): from 23 s (10 atoms, 240 k-points, 7 steps) to 65 s (20 atoms, 128 k-points, 7 steps) on 16 vCPUs (AMD EPYC), summing to 6.9 min.", "r²SCAN single point with band energies (40 atoms, 200 k-points, bands at 110 k-points, spin-polarised): 3.2 min on 16 vCPUs (AMD EPYC).", "Together these used 6.5 vCPU-hours."]}}